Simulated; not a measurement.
{"formula": "PdSe2", "space_group": "P-3m1", "property": "electric field gradients and quadrupole couplings", "method": {"name": "r²SCAN+rVV10", "program": "dft", "known_error": "In our tests on 74 crystals, 83 quadrupole couplings of various elements lay typically 10% from the measured ones, and within 25% four times in five, though small ones can be far off."}, "notes": ["The gradients are for atoms at rest. Vzz is the tensor's principal value of largest size."], "structure": {"cell": {"a": 3.75, "c": 4.896}, "sites": [["Pd", "1a", 0, 0, 0], ["Se", "2d", "1/3", "2/3", 0.2646]], "relaxed_in": "r²SCAN+rVV10", "starting_structure": "a calculated one from the Alexandria database"}, "values": {"sites": {"Pd": {"Vzz_1e21_V_per_m2": null}, "Se": {"Vzz_1e21_V_per_m2": 4.55, "asymmetry": 0.0, "Vzz_axis": "along c"}}}, "ground_state": {"method": "r²SCAN+rVV10", "program": "dft", "energy_above_hull_meV_per_atom": 0, "magnetic_order": "none"}, "notes_on_the_results": {"notes": ["In 10²¹ V/m², Vzz comes out as +2.0 (asymmetry 0.00) at Pd. That isn't given as a value, since it's what is left of large parts that cancel, on which our codes have disagreed.", "By Löwdin's projections, Se's p orbital along the axis of Vzz holds 1.39 electrons, and the two across it 1.44 each on average. These counts move charge from anions to cations, so they compare only between sites with like neighbours, and to about 0.03 electron. In our tests an imbalance of under 0.2 electron followed the gradient poorly."]}, "run_times": {"this_property": ["r²SCAN+rVV10 single point with electric field gradients, 2 runs (3 atoms): 9 s (7,776 k-points) and 14 s (18,000 k-points) on 16 vCPUs (AMD EPYC).", "r²SCAN+rVV10 single point (3 atoms, 3,888 k-points): 19 s on 4 vCPUs (AMD EPYC).", "Together these used 7.4 vCPU-minutes."]}}